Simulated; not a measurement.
{"formula": "V4GaC2As", "space_group": "P-6m2", "property": "optical response and colour of a metal", "method": {"name": "r²SCAN", "program": "dft", "known_error": "In our tests on 21 metals, its reflectance near 633 nm missed the measured one by 4 percentage points in the median, but by 19 to 28 in copper, TiN and AuAl₂, and in an earlier test by 38 in VN."}, "notes": ["The spectrum is that of independent particles, without local fields or spin–orbit coupling. The free electrons' damping isn't calculated, but taken as 0.1 eV. The transitions between bands are smeared by 0.1 eV, and their lifetimes, which would smooth peaks and dips, are left out.", "A reflectance is a flat surface's at normal incidence, and the colour is that of its mirror reflection in daylight. They and ε are means over polarisations. The film is free-standing and has that mean ε, and the sunlight is AM1.5G. The sphere is far smaller than the wavelength, and a value for a range is a mean over photon energy. The dip is the lowest clear local minimum from 390 to 750 nm, and its place is only rough.", "The lowest plasmon is taken as the first energy at which ε₁ rises through zero with an ε₂ under 2, or under 5 if that zero is sharp. The strongest peak of energy loss can lie far higher. Over 8 eV ε₁ often grazes zero, so the plasmon can be many eV wide, and another zero could have counted. Its energy hasn't been tested against measurement."], "values": {"unscreened_plasma_energy_of_free_electrons_eV": 3.4, "least_unscreened_plasma_energy_over_polarisations_eV": 1.95, "polarisation_of_plasmon_and_onset": "across c", "lowest_plasmon_eV": 22.05, "interband_onset_eV": null, "reflectance_percent": {"450 nm": 46, "550 nm": 56, "633 nm": 52, "650 nm": 52}, "permittivity_at_633_nm": {"ε1": 6.2, "ε2": 19}, "dip_in_reflectance": {"wavelength_nm": 650, "reflectance_percent": 52}, "interband_ε2": {"0.5 eV": 59, "0.75 eV": 47, "1 eV": 32, "1.25 eV": 31, "1.5 eV": 33, "2 eV": 20, "3 eV": 14, "5 eV": 14}, "colour_CIELAB": {"L*": 79, "a*": -4, "b*": 8, "C*": 9}, "sunlight_absorbed_by_an_opaque_piece_percent": 45, "daylight_through_a_10_nm_film_percent": 21, "width_of_hyperbolic_range_eV": 0.0, "absorption_of_a_small_sphere_in_water_um2_per_um3": {"400 to 700 nm": 13, "700 to 1350 nm": 4.8}, "mean_interband_ε2_from_800_to_2500_nm": 39}, "structure": {"cell": {"a": 3.014, "c": 11.996}, "sites": [["V", "2g", 0, 0, 0.3494], ["V", "2h", "1/3", "2/3", 0.1716], ["Ga", "1a", 0, 0, 0], ["C", "2i", "2/3", "1/3", 0.2578], ["As", "1d", "1/3", "2/3", 0.5]], "relaxed_in": "r²SCAN", "starting_structure": "a calculated one from the Open Quantum Materials Database"}, "ground_state": {"method": "r²SCAN", "program": "dft", "energy_above_hull_meV_per_atom": 32, "magnetic_order": "none"}, "notes_on_the_results": {"notes": ["The free electrons' plasma energy is 3.40 eV (3.9 across c and 1.9 along c). The plasmon is given for light polarised across c, where the crystal conducts best. That polarisation's ε₁ first rises through zero at 0.59 eV, but with an ε₂ of 41 that is too damped to count as a plasmon. The lowest zero that is sharp, or has little loss, is the plasmon at 22.05 eV.", "Up to 8 eV, the mean ε₂ of the transitions between bands has local peaks of 59 at 0.5 eV and 17 at 5.3 eV. For light polarised across c, the ε₂ of the transitions between bands is already over 1 at 0.3 eV, the lowest energy that is looked at, so no onset is given. A clear window, in which it stays under 1 just above the plasmon, is looked for only where the plasmon lies under 5 eV.", "At 633 nm, by axis, ε is 13 + 18i across c and −7.8 + 21i along c. Depending on the polarisation, it reflects 47% across c and 62% along c, a contrast of 15 points.", "The absorption of a small sphere of it in water has no strong, clear peak between 0.5 and 5 eV, but rises to 30 μm² per μm³ by 5 eV. The sphere's plasmon needs ε₁ near −3.5 and a small ε₂.", "From 1.47 eV to 2.35 eV, ε₁ is negative for one polarisation and positive for another, and that is the widest of several such stretches. But to count as hyperbolic it has to be larger in size than ε₂ in both, and no such range is 0.05 eV wide. Within that stretch it comes nearest at 1.84 eV, where ε is 10 + 15i across c and −15 + 26i along c."]}, "run_times": {"this_property": ["r²SCAN single point with independent-particle optics (8 atoms, 784 k-points, 98 bands, k·p interpolation between the k-points): 62 s on 4 vCPUs (AMD EPYC)."]}}